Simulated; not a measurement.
{"material": "amorphous Mg₀.₉Y₀.₁O₁.₀₅ on 4H-SiC", "family": "amorphous insulators on GaN and silicon carbide", "design": {"channel": "4H-SiC", "host": "Mg", "guest": "Y", "share": 0.1, "nitrogen": 0}, "what": "one cell of amorphous Mg₀.₉Y₀.₁O₁.₀₅", "formula": "Mg56Y6O65", "method": "Quenched from the melt with the learned potential PET-MAD, which also gave the vibrations, and relaxed with its cell in r²SCAN (our DFT code). The gap with vibrations is from one snapshot, so its difference from the gap at rest is noisy. A gap is at Γ. It passes over one filled level for every 20 anions, and up to as many empty ones that are spread over fewer than ten atoms. The optical permittivity is from r²SCAN in VASP.", "check_against_measurements": {"summary": "Barriers for holes were compared with 18 photoemission values from three groups, mostly of simple oxides on GaN. A change of insulator within one group's values was 0.63 eV off, against 1.03 eV for predicting no change, but among the metal oxides alone it was hardly better than predicting no change. Barriers for electrons failed the same check (1.6 eV off, no better than no change), and oxynitrides, the interface's own dipole and the other properties are unchecked.", "properties": {"barrier for holes": {"bar": "missed, with an error in a change of 0.63 eV, where 0.5 was allowed and predicting no change gives 1.03", "least_change_taken_as_resolved": "0.65 eV"}}, "failed": {"barrier for electrons": "an error in a change of 1.63 eV, against a bar of 0.50 and 1.60 for predicting no change"}}, "known_limit": "Against 12 measured cases on GaN and SiC, ten of this method's conduction edges were within about 0.8 eV, as often high as low. MgO's was about 3 eV too low, and that of an oxide of Al and Ti 1.5 eV too high. So a change in the barrier for electrons between insulators was no better than predicting none.", "caveats": ["By our own rule, a cell is partly crystallised if its cations' strongest Bragg peak is over half a perfect crystal's. Glassy ones have 0.15 to 0.4 of it, and some lie between.", "The hybrid's gaps of these glasses can miss those of real films by about 2 eV either way. Silica's is 9.9 eV against a measured 8.9 (Afanas'ev and Stesmans, 2000), and MgO's barriers on GaN are 2.3 eV for holes and 0.1 for electrons, against a measured 1.2 and 2.8 (Supardan and colleagues, 2019)."], "quench_ps": 14.1, "partly_crystallised": false, "density_g_cm3": 3.217, "optical_permittivity_zz": 3.021, "gap_ev": {"r2scan": 3.531, "hse06": 4.475, "dielectric_dependent_pbe0": 5.964, "dielectric_dependent_pbe0_with_vibrations": 5.718}, "cations": {"Mg": {"anions_around": 4.554, "median_bond_angstrom": 2.02}, "Y": {"anions_around": 6.333, "median_bond_angstrom": 2.307}}, "largest_force_left_ev_angstrom": 0.039, "structure_from_learned_potential": {"lattice_angstrom": [[11.469, 0.0, 0.0], [0.0, 11.469, 0.0], [0.0, 0.0, 11.469]], "sites_fractional": [["O", 0.8195, 0.1455, 0.9397], ["Mg", 0.9699, 0.1387, 0.3309], ["O", 0.6448, 0.5193, 0.6388], ["Mg", 0.9446, 0.6588, 0.8349], ["O", 0.9357, 0.4204, 0.5593], ["O", 0.3659, 0.731, 0.6817], ["O", 0.1118, 0.703, 0.8155], ["Y", 0.244, 0.4245, 0.2988], ["Mg", 0.4509, 0.6039, 0.2914], ["Mg", 0.4862, 0.1584, 0.5507], ["O", 0.8702, 0.6542, 0.6758], ["O", 0.5684, 0.3283, 0.5092], ["O", 0.9289, 0.9426, 0.0816], ["O", 0.1337, 0.61, 0.5562], ["Mg", 0.6134, 0.3278, 0.3436], ["O", 0.168, 0.9271, 0.9789], ["Mg", 0.1941, 0.5858, 0.0848], ["O", 0.2719, 0.6133, 0.2455], ["Mg", 0.5502, 0.503, 0.483], ["Mg", 0.9591, 0.2565, 0.6347], ["Mg", 0.6087, 0.944, 0.6166], ["Mg", 0.5282, 0.3762, 0.1469], ["Mg", 0.8302, 0.9404, 0.2164], ["Mg", 0.1668, 0.071, 0.8767], ["Mg", 0.6, 0.8284, 0.4056], ["Mg", 0.5464, 0.3794, 0.686], ["O", 0.0166, 0.7379, 0.3839], ["Mg", 0.827, 0.4806, 0.689], ["Mg", 0.3797, 0.9518, 0.421], ["Mg", 0.8493, 0.7926, 0.4013], ["O", 0.6539, 0.087, 0.4827], ["O", 0.4097, 0.2646, 0.6686], ["O", 0.409, 0.4931, 0.7298], ["O", 0.4207, 0.858, 0.913], ["Mg", 0.9684, 0.6379, 0.5363], ["O", 0.3256, 0.1481, 0.8798], ["O", 0.1842, 0.4175, 0.1218], ["Y", 0.8468, 0.024, 0.5448], ["O", 0.7408, 0.8453, 0.5305], ["Mg", 0.4118, 0.1611, 0.2527], ["Mg", 0.8139, 0.9174, 0.9568], ["O", 0.6674, 0.828, 0.9878], ["O", 0.0628, 0.4981, 0.359], ["O", 0.2196, 0.3213, 0.4563], ["Mg", 0.8273, 0.3292, 0.9244], ["Mg", 0.1821, 0.6568, 0.4002], ["Mg", 0.0792, 0.3606, 0.7906], ["Mg", 0.8252, 0.3438, 0.1871], ["O", 0.1871, 0.4084, 0.6701], ["Mg", 0.3542, 0.9168, 0.6661], ["O", 0.9042, 0.8216, 0.856], ["O", 0.915, 0.3652, 0.7839], ["O", 0.3934, 0.1245, 0.4123], ["Mg", 0.5816, 0.9108, 0.854], ["O", 0.6853, 0.0024, 0.171], ["Mg", 0.6045, 0.4254, 0.9285], ["O", 0.7246, 0.9772, 0.7477], ["O", 0.4854, 0.0366, 0.6914], ["Mg", 0.8926, 0.546, 0.0601], ["Mg", 0.1823, 0.0298, 0.1347], ["O", 0.0306, 0.6547, 0.0949], ["Mg", 0.3671, 0.4873, 0.9011], ["Mg", 0.0521, 0.8574, 0.7732], ["Mg", 0.0783, 0.3337, 0.0317], ["O", 0.2256, 0.9987, 0.5129], ["O", 0.2006, 0.9428, 0.7518], ["Y", 0.3039, 0.267, 0.0408], ["O", 0.8179, 0.5697, 0.9111], ["Mg", 0.2554, 0.8075, 0.8844], ["O", 0.6423, 0.7549, 0.739], ["O", 0.2079, 0.3706, 0.8983], ["O", 0.5756, 0.4825, 0.2817], ["O", 0.8079, 0.1881, 0.6403], ["O", 0.7305, 0.7891, 0.2754], ["O", 0.557, 0.0716, 0.9328], ["Mg", 0.8815, 0.4581, 0.4003], ["O", 0.0056, 0.1411, 0.5061], ["O", 0.9265, 0.3807, 0.048], ["O", 0.481, 0.8726, 0.5309], ["Mg", 0.812, 0.8301, 0.7105], ["Mg", 0.1021, 0.4347, 0.5208], ["Y", 0.6673, 0.1516, 0.064], ["O", 0.5486, 0.5895, 0.9088], ["Mg", 0.7244, 0.2502, 0.5134], ["O", 0.6896, 0.3515, 0.0607], ["O", 0.5639, 0.6652, 0.432], ["O", 0.1098, 0.1647, 0.0262], ["O", 0.8443, 0.5265, 0.2256], ["Mg", 0.7094, 0.6115, 0.3006], ["Mg", 0.2187, 0.1543, 0.432], ["Mg", 0.4559, 0.7083, 0.9966], ["O", 0.2904, 0.7929, 0.4019], ["Mg", 0.1088, 0.0416, 0.6314], ["O", 0.9734, 0.92, 0.6358], ["Mg", 0.7372, 0.1431, 0.7867], ["Mg", 0.512, 0.6366, 0.7408], ["Mg", 0.9468, 0.1147, 0.0551], ["O", 0.7807, 0.3253, 0.3677], ["O", 0.4539, 0.3745, 0.9921], ["O", 0.1719, 0.867, 0.2039], ["Mg", 0.6122, 0.0602, 0.3163], ["Mg", 0.3959, 0.0153, 0.9751], ["Y", 0.11, 0.9129, 0.3787], ["O", 0.3002, 0.6368, 0.9571], ["Mg", 0.3331, 0.3915, 0.5702], ["O", 0.474, 0.7249, 0.1649], ["O", 0.5768, 0.2092, 0.2317], ["Mg", 0.406, 0.7178, 0.5129], ["Mg", 0.6027, 0.8489, 0.1594], ["O", 0.3747, 0.5279, 0.4581], ["Mg", 0.99, 0.6172, 0.2596], ["Mg", 0.2649, 0.2614, 0.7587], ["O", 0.3431, 0.0887, 0.1183], ["O", 0.9092, 0.9632, 0.365], ["Mg", 0.6938, 0.6846, 0.8956], ["Mg", 0.7102, 0.6706, 0.5808], ["O", 0.5033, 0.9264, 0.2973], ["O", 0.3777, 0.3218, 0.2162], ["Mg", 0.0586, 0.8295, 0.072], ["Mg", 0.3225, 0.7889, 0.2295], ["Mg", 0.4828, 0.166, 0.8049], ["O", 0.1042, 0.185, 0.7403], ["O", 0.6326, 0.2941, 0.8109], ["O", 0.1314, 0.0923, 0.293], ["Y", 0.2315, 0.5994, 0.7119], ["O", 0.8745, 0.1761, 0.1944], ["O", 0.816, 0.6184, 0.4439]]}, "structure_after_r2scan": {"lattice_angstrom": [[11.255, 0.098, 0.167], [0.098, 11.218, 0.115], [0.167, 0.115, 12.0]], "sites_fractional": [["O", 0.8153, 0.1096, 0.9367], ["Mg", 0.9675, 0.1457, 0.3374], ["O", 0.6429, 0.5224, 0.6364], ["Mg", 0.9487, 0.6272, 0.8278], ["O", 0.9326, 0.4013, 0.5537], ["O", 0.371, 0.7329, 0.6852], ["O", 0.1225, 0.6756, 0.8046], ["Y", 0.2184, 0.3974, 0.2818], ["Mg", 0.4525, 0.6136, 0.2762], ["Mg", 0.4969, 0.1528, 0.5494], ["O", 0.8691, 0.653, 0.6743], ["O", 0.5668, 0.3333, 0.5069], ["O", 0.9513, 0.9515, 0.0802], ["O", 0.1349, 0.6198, 0.5478], ["Mg", 0.6068, 0.3244, 0.3439], ["O", 0.1934, 0.922, 0.9817], ["Mg", 0.2043, 0.5936, 0.1139], ["O", 0.2823, 0.5801, 0.2641], ["Mg", 0.5456, 0.5085, 0.4948], ["Mg", 0.977, 0.2418, 0.6101], ["Mg", 0.6046, 0.9107, 0.6316], ["Mg", 0.5193, 0.3713, 0.1453], ["Mg", 0.8521, 0.9878, 0.2083], ["Mg", 0.1607, 0.0615, 0.8748], ["Mg", 0.5926, 0.8283, 0.399], ["Mg", 0.5309, 0.3825, 0.687], ["O", 0.0152, 0.7493, 0.3855], ["Mg", 0.8276, 0.478, 0.6668], ["Mg", 0.3802, 0.9584, 0.4354], ["Mg", 0.8395, 0.8006, 0.3892], ["O", 0.665, 0.1015, 0.4676], ["O", 0.4047, 0.2586, 0.6628], ["O", 0.415, 0.49, 0.776], ["O", 0.427, 0.8418, 0.9035], ["Mg", 0.9836, 0.703, 0.552], ["O", 0.3178, 0.1429, 0.8755], ["O", 0.182, 0.419, 0.1061], ["Y", 0.8341, 0.0191, 0.547], ["O", 0.7344, 0.842, 0.5223], ["Mg", 0.4137, 0.1383, 0.255], ["Mg", 0.8374, 0.9221, 0.9598], ["O", 0.6829, 0.8394, 0.9864], ["O", 0.0582, 0.4994, 0.3585], ["O", 0.2043, 0.3216, 0.4507], ["Mg", 0.8141, 0.4104, 0.9395], ["Mg", 0.1875, 0.6541, 0.3916], ["Mg", 0.0653, 0.3612, 0.7768], ["Mg", 0.8224, 0.3418, 0.1926], ["O", 0.1822, 0.3977, 0.6589], ["Mg", 0.351, 0.9126, 0.6694], ["O", 0.9108, 0.8128, 0.8521], ["O", 0.911, 0.4253, 0.8001], ["O", 0.3923, 0.1359, 0.4206], ["Mg", 0.5851, 0.908, 0.8606], ["O", 0.6923, 0.0051, 0.1655], ["Mg", 0.5666, 0.4182, 0.9128], ["O", 0.7374, 0.9844, 0.72], ["O", 0.4856, 0.0264, 0.6883], ["Mg", 0.9135, 0.5563, 0.0834], ["Mg", 0.173, 0.0369, 0.1375], ["O", 0.0422, 0.6636, 0.1243], ["Mg", 0.3216, 0.4841, 0.9196], ["Mg", 0.0565, 0.8308, 0.7617], ["Mg", 0.0775, 0.3446, 0.0119], ["O", 0.2279, 0.9913, 0.5184], ["O", 0.1911, 0.9362, 0.7537], ["Y", 0.3002, 0.2502, 0.0404], ["O", 0.8342, 0.5863, 0.9483], ["Mg", 0.2595, 0.7868, 0.884], ["O", 0.6442, 0.7669, 0.7452], ["O", 0.191, 0.369, 0.8854], ["O", 0.569, 0.4779, 0.2695], ["O", 0.815, 0.197, 0.6367], ["O", 0.7197, 0.7843, 0.277], ["O", 0.5435, 0.0644, 0.9299], ["Mg", 0.8841, 0.4604, 0.4031], ["O", 0.0138, 0.1193, 0.5026], ["O", 0.9225, 0.3783, 0.0566], ["O", 0.4831, 0.8676, 0.5284], ["Mg", 0.8171, 0.826, 0.7192], ["Mg", 0.0971, 0.4492, 0.5176], ["Y", 0.6554, 0.148, 0.0461], ["O", 0.567, 0.5962, 0.9167], ["Mg", 0.731, 0.2628, 0.5123], ["O", 0.6753, 0.351, 0.0376], ["O", 0.5485, 0.6599, 0.4127], ["O", 0.1099, 0.1672, 0.0227], ["O", 0.8446, 0.5264, 0.2324], ["Mg", 0.7026, 0.6069, 0.3052], ["Mg", 0.2138, 0.1522, 0.4382], ["Mg", 0.458, 0.7021, 0.0038], ["O", 0.2979, 0.794, 0.3927], ["Mg", 0.1063, 0.0261, 0.6317], ["O", 0.9784, 0.8818, 0.6185], ["Mg", 0.7467, 0.1485, 0.7826], ["Mg", 0.5126, 0.6441, 0.7614], ["Mg", 0.9423, 0.1325, 0.0466], ["O", 0.7844, 0.3244, 0.3643], ["O", 0.4313, 0.3807, 0.0031], ["O", 0.1798, 0.8772, 0.2108], ["Mg", 0.6291, 0.066, 0.3089], ["Mg", 0.3771, 0.9946, 0.9705], ["Y", 0.1116, 0.9185, 0.3798], ["O", 0.2968, 0.6414, 0.9837], ["Mg", 0.327, 0.3627, 0.5509], ["O", 0.477, 0.743, 0.1607], ["O", 0.5806, 0.2121, 0.2256], ["Mg", 0.4028, 0.7142, 0.5139], ["Mg", 0.6263, 0.8462, 0.1486], ["O", 0.3758, 0.5302, 0.5296], ["Mg", 0.9798, 0.6276, 0.2765], ["Mg", 0.2606, 0.262, 0.759], ["O", 0.3465, 0.069, 0.1183], ["O", 0.9023, 0.9716, 0.362], ["Mg", 0.7077, 0.6914, 0.908], ["Mg", 0.7191, 0.6718, 0.5796], ["O", 0.4916, 0.949, 0.3006], ["O", 0.3635, 0.2979, 0.21], ["Mg", 0.0796, 0.8314, 0.0829], ["Mg", 0.3553, 0.8504, 0.2317], ["Mg", 0.479, 0.154, 0.7981], ["O", 0.0905, 0.1803, 0.7345], ["O", 0.6138, 0.2837, 0.8022], ["O", 0.1361, 0.1063, 0.2953], ["Y", 0.2507, 0.5818, 0.6884], ["O", 0.8814, 0.169, 0.1969], ["O", 0.8123, 0.6194, 0.4422]]}, "run_times": ["r²SCAN and HSE06 on the channel's crystal in our DFT code (8 atoms): 8 s on 16 vCPUs (Intel Xeon).", "melt, quench and vibrations of the glass with PET-MAD, 6 runs (127 atoms): 1,212 to 2,663 s each on 4 vCPUs (AMD EPYC, Intel Xeon).", "r²SCAN relaxation of the glass in our DFT code, 6 runs (127 atoms): 217 to 821 s each on 16 vCPUs (Intel Xeon).", "levels of the glass in our DFT code, once with HSE06 and twice with dielectric-dependent PBE0, 6 runs (127 atoms): 315 to 1,377 s each on 16 vCPUs (AMD EPYC, Intel Xeon).", "melt and quench of the insulator on the channel with PET-MAD, 10 runs (299 atoms): 959 to 2,283 s each on 16 vCPUs (AMD EPYC, Intel Xeon).", "r²SCAN relaxation of the stack in our DFT code, 10 runs (395 atoms): 210 to 557 s each on 16 vCPUs (AMD EPYC, Intel Xeon)."]}